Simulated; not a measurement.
{"formula": "Sc2ZrRh", "space_group": "P4/mmm", "property": "relaxed structure and formation energy", "method": {"name": "r²SCAN", "program": "dft", "known_error": "On alloys and other crystals with few anions or none in our tests, it missed measured formation enthalpies by 0.05 eV per atom and volumes by 1.5% on average. Its competing phases and elements may have used any of our builds. Put on one zero, their energies agreed within 0.13 meV per atom in nine of ten, but about one magnetic run in fifty ended in another state."}, "notes": ["A learned potential took the relaxation's first steps, and DFT finished it. No distortion of lower symmetry was looked for, except any that an order of spins or orbitals brings, so the crystal may be unstable against one.", "The hull is built from a list of measured and predicted phases of these elements, in the same method. Most of those were relaxed by a learned potential and then loosely by DFT, which in a few left the potential's cell as it was.", "In our tests the cohesive energies of 22 transition metals missed by 0.4 eV per atom on average, and a compound carries its elements' errors in proportion.", "The states at the Fermi level are averaged over about 0.1 eV.", "The formation energy is relative to hcp Sc (ferromagnetic in r²SCAN, unlike the real metal; the moments lower that metal by about 40 meV per Sc atom), ω-Zr (lower in r²SCAN than its usual form) and fcc Rh.", "Our list of phases has no other structure of this formula, so none was compared."], "caution": "Some of these results are doubtful; see the notes after them.", "structure": {"cell": {"a": 3.236, "c": 7.705}, "sites": [["Sc", "2g", 0, 0, 0.2955], ["Zr", "1c", 0.5, 0.5, 0], ["Rh", "1d", 0.5, 0.5, 0.5]], "relaxed_in": "r²SCAN", "before_relaxation": {"source": "a calculated one from the Alexandria database", "space_group": "P4/mmm", "cell": {"a": 3.255, "c": 7.62}, "sites": [["Sc", "2g", 0, 0, 0.2928], ["Zr", "1c", 0.5, 0.5, 0], ["Rh", "1d", 0.5, 0.5, 0.5]]}}, "values": {"formation_energy_eV_per_atom": -0.489, "energy_above_hull_meV_per_atom": 67, "cohesive_energy_eV_per_atom": 5.29, "band_gap_eV": 0.0, "states_at_fermi_level_per_eV_per_atom": 0.85, "unenhanced_sommerfeld_coefficient_mJ_per_K2_per_mol_of_atoms": 2.0, "density_g_per_cm3": 5.84, "volume_Å3_per_atom": 20.18, "magnetic_order": "antiferromagnetic", "kind_of_order_is_decided_in_this_method": true, "net_moment_μB_per_formula_unit": 0.0, "dimensions_of_bonding": 3, "is_polar": false, "nearest_neighbours_Å": {"Sc–Rh": 2.78, "Sc–Zr": 3.23}, "neighbours": {"Sc": "4 Rh at 2.78 Å, 5 Sc (1 at 3.15 and 4 at 3.24 Å) and 4 Zr at 3.23 Å", "Zr": "8 Sc at 3.23 Å and 4 Zr at 3.24 Å [cuboctahedron]", "Rh": "8 Sc at 2.78 Å and 4 Rh at 3.24 Å"}, "shortest_distances_of_other_pairs_Å": {"Zr–Rh": 3.85}, "lowest_mixture_of_other_formulas": [{"formula": "Sc11Rh4", "space_group": "Fm-3m", "share_of_atoms": 0.469, "formation_energy_eV_per_atom": -0.601, "structure_is_by_analogy": true}, {"formula": "ScZr8", "space_group": "P6/mmm", "share_of_atoms": 0.281, "formation_energy_eV_per_atom": -0.02, "structure_is_by_analogy": true}, {"formula": "ScRh", "space_group": "Pm-3m", "share_of_atoms": 0.25, "formation_energy_eV_per_atom": -1.075, "structure_is_from": "the Materials Project"}], "energy_above_that_mixture_meV_per_atom": 67}, "notes_on_the_results": {"notes": ["DFT often gives a metal weak moments that the real one lacks, so this one's may not be real."]}, "run_times": {"relaxation_and_ground_state": ["The learned potential PET-MAD, first guess at the structure, which DFT may not use (4 atoms): 10 s on 4 vCPUs (Intel Xeon).", "r²SCAN single point, 11 runs: from 5 s (4 atoms, 384 k-points, light settings) to 22 s (8 atoms, 256 k-points, spin-polarised, light settings) on 4 vCPUs, summing to 2.2 min.", "r²SCAN relaxation (4 atoms, 486 k-points, 5 steps): 10 s on 4 vCPUs (Intel Xeon).", "r²SCAN relaxation, 2 runs (4 atoms, 2,700 k-points, 5 steps): 12 s and 21 s (spin-polarised) on 16 vCPUs.", "r²SCAN single point with band energies (4 atoms, 2,700 k-points, bands at 228 k-points, spin-polarised): 14 s on 16 vCPUs (AMD EPYC).", "Together these used 23 vCPU-minutes."]}}